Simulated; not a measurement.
{"film": "amorphous Al₃O₃N", "guest": "Sn", "method": "Plane-wave PAW DFT in our DFT code, at Γ, in fixed periodic cells with one added atom of the guest. Many starts were proposed by a learned potential, and r²SCAN found every structure here, with a cutoff of 330 eV, coarse grids and a held total spin. Energies are single points at those structures, with a free spin and the program's search for lower electronic states, in r²SCAN, r²SCAN+rVV10 and PBEsol at 570 eV, and in HSE06 and DD-PBE0 at 510 eV. (The cutoffs are smooth, and the program's warnings quote their upper ends, 10% higher.) Another method may prefer another site, spin or path than r²SCAN's. DD-PBE0 is PBE0 with 1/ε∞ of exact exchange, here 0.31. A full shell with a wide gap was tested for a magnetic state only in r²SCAN. There is no spin–orbit coupling, and no thermal or zero-point term. A cell's highest filled and lowest empty Kohn–Sham levels are given where they lie at the guest, shifted for its images, which can put them outside the gap.", "cells": "The film is modelled by 6 periodic cells, with no surface, which were chosen from 12 for a low energy and a wide gap. First the learned potential PET-MAD-S 1.6 quenched them from the melt at a median rate of about 60 K/ps, with springs to keep hot anions from pairing. r²SCAN, in an earlier build of our DFT code, then aged each by keeping whichever of over 100 local disturbances lowered it, and r²SCAN+rVV10 relaxed it to zero stress. This record uses 2 of them.", "check_against_measurements": "We found no measured energy of solution or charge level to check these against. Ten ions' bonds in silica, two silicate glasses and As₂Se₃ were a mean of 3.7% from those in X-ray absorption, and mostly too long, which missed our mark of 3%. The measured ions have compensating charges nearby, which these lack, and six are in a glass of another composition.", "known_errors": "Cells scatter by a median 0.14 eV, and in 10 trials another seed's first search moved the stablest energy by a mean of 0.15 eV (each about 6% of a typical one), and at worst by 0.65 eV. In cells four times as large, 9 energies at charge +1 moved by a mean of 0.02 eV (about 1%), 16 at +2 by 0.10 eV (2%), and 10 at higher charges by 0.25 eV (5%), and at worst by 0.53 eV. About a tenth of charged sites have a potential that is centred away from the guest, and can be further off. VASP's r²SCAN, at the same structures, differed from 21 energies of solution by a mean of 0.04 eV (1.5%). A search twice as hard found a site over 0.1 eV lower for 16 of 81 charges, and ended that much higher for 3. Real films have rarer and deeper sites, and other defects, than a few small cells do, and their density may differ.", "film_alone": {"atoms_in_a_cell": {"Al": 48, "N": 16, "O": 48}, "density_g_per_cm3": 3.19, "r²SCAN_permittivity_at_Γ_as_a_median_of_three_cells": {"static": 8.93, "optical": 3.19}, "gap_at_Γ_eV": {"r²SCAN": 3.8, "r²SCAN+rVV10": 3.74, "PBEsol": 3.14, "HSE06": 4.7, "DD-PBE0": 5.99}}, "definitions": "An energy of solution is that of moving one atom from its own crystal (white (β) Sn, relaxed in each semilocal method on a dense mesh), or from the vacuum, to the lowest site found in a cell. Any electrons go to or from the middle of that method's gap. A real contact sets another Fermi level, and each eV higher adds the charge × 1 eV, so a negative energy needn't mean that the metal dissolves. A charge is the whole cell's, and needn't be the guest's oxidation state. Its images are corrected by Kumagai and Oba's scheme. Charges from 0 to +4 were tried. A learned potential relaxed over 100 starts in a cell, in its voids and its bonds, and at each charge r²SCAN relaxed the lowest few and some others. In cell 1 r²SCAN also started from low sites found there for Ge. The guest replaces no atom, so a slow reaction with the film could end lower. A charge has values only if r²SCAN leaves no loose electron, hole or spin in the film in at least half of the cells, though the film's own bonds may take up or give a pair of electrons. A level under 0 or over the gap lies in a band. Two of the film's atoms count as bonded up to 0.33 Å over their covalent radii's sum, unless both are Si, Ge, B or P and they share two or more N, O or C neighbours. A bond is listed as broken or made only if their distance also changes by over 0.5 Å, and a metal's contacts with metals, Si or Ge aren't listed.", "stablest_charge_at_mid-gap": {"r²SCAN": "+2", "r²SCAN+rVV10": "+2", "PBEsol": "+2", "HSE06": "+2", "DD-PBE0": "+2"}, "its_mean_energy_of_solution_eV": {"from_its_crystal": {"r²SCAN": 1.92, "r²SCAN+rVV10": 1.64, "PBEsol": 1.48}, "from_the_free_atom": {"r²SCAN": -1.21, "r²SCAN+rVV10": -1.74, "PBEsol": -2.08, "HSE06": -1.5, "DD-PBE0": -1.71}}, "references'_moments_μB": {"the_free_atom": 2.0}, "mean_charge_levels_over_the_valence_edge_eV": {"r²SCAN": {"+4/+2": 0.93, "+2/0": 2.65}, "r²SCAN+rVV10": {"+4/+2": 0.93, "+2/0": 2.63}, "PBEsol": {"+4/+2": 0.69, "+2/0": 2.42}, "HSE06": {"+4/+2": 1.64, "+2/0": 3.36}, "DD-PBE0": {"+4/+2": 2.37, "+2/+1": 4.06, "+1/0": 4.11}}, "methods_agree_on": {"the_stablest_charge": true, "the_sign_from_its_crystal": true, "the_sign_from_the_free_atom": true}, "by_charge": {"0": {"mean_from_its_crystal_eV": {"r²SCAN": 3.41, "r²SCAN+rVV10": 3.17, "PBEsol": 3.17}, "mean_from_the_free_atom_eV": {"r²SCAN": 0.28, "r²SCAN+rVV10": -0.22, "PBEsol": -0.39, "HSE06": 0.53, "DD-PBE0": 0.48}, "r²SCAN_lowest_sites": {"cell 1": {"from_its_crystal_eV": 3.91, "film's_bonds_changed": {"broken": {"Al–O": 3, "Al–N": 3}, "made": {"Al–O": 4, "Al–N": 1}}, "neighbours_Å": "N 2.13, O 2.48, N 2.68, Al 2.69, Al 2.77, Al 2.95", "guest's_Bader_charge_e": 0.01, "cell's_moment_μB": 0, "highest_filled_level": {"over_the_film's_valence_edge_eV": 1.03, "share_on_the_guest": 0.25}, "atoms_within_3.6_Å_of_the_guest_xyz": "N -1.54 1.47 -0.08; O 0.96 1.98 -1.15; N 1.97 -0.62 -1.71; Al -1.78 -1.87 -0.76; Al 2.06 0.92 1.60; O -0.51 -2.26 1.61; Al 0.70 -2.83 0.50; Al -0.78 2.69 -1.16; O -0.34 -2.89 -0.97; Al -1.84 1.78 1.71; Al 2.47 1.08 -1.48; O 2.36 -2.11 0.60; N -1.88 0.17 2.64; Al -2.07 -1.55 1.97; O -0.49 0.11 -3.27; O 3.18 1.03 0.14; Al 1.14 -0.73 -3.28; O 1.77 2.72 1.46"}, "cell 2": {"from_its_crystal_eV": 2.92, "film's_bonds_changed": {"broken": {"Al–O": 7}, "made": {"Al–O": 7}}, "neighbours_Å": "O 2.16, Al 2.94, Al 2.98, Al 3.08", "guest's_Bader_charge_e": 0.1, "cell's_moment_μB": 2.0, "guest's_Hirshfeld_moment_μB": 0.99, "highest_filled_level": {"over_the_film's_valence_edge_eV": 2.37, "share_on_the_guest": 0.49}, "lowest_empty_level": {"over_the_film's_valence_edge_eV": 3.75, "share_on_the_guest": 0.42}, "atoms_within_3.6_Å_of_the_guest_xyz": "O 1.28 -0.83 1.53; Al -1.71 -2.19 -0.95; Al -2.61 0.98 -1.04; O 0.40 2.44 1.65; O -1.30 1.56 -2.22; Al 0.29 2.36 -1.96; O -2.59 -0.76 -1.58; Al 0.29 -1.06 2.99; O -0.25 -2.45 -2.10; N 1.77 1.37 -2.38; Al 2.86 -1.36 0.88; O -0.32 0.56 3.25; N 2.73 -1.61 -1.04; Al 1.33 -2.88 -1.29; O -1.96 -2.72 0.73; Al -0.82 3.26 0.70"}}}, "+1": {"mean_from_its_crystal_eV": {"r²SCAN": 2.67, "r²SCAN+rVV10": 2.44, "PBEsol": 2.41}, "mean_from_the_free_atom_eV": {"r²SCAN": -0.45, "r²SCAN+rVV10": -0.95, "PBEsol": -1.16, "HSE06": -0.48, "DD-PBE0": -0.64}, "r²SCAN_lowest_sites": {"cell 1": {"from_its_crystal_eV": 3.11, "charge_correction_in_that_eV": 0.17, "film's_bonds_changed": {"broken": {"Al–N": 1, "Al–O": 4}, "made": {"Al–O": 5}}, "neighbours_Å": "N 2.18, O 2.29, O 2.59, Al 2.92", "guest's_Bader_charge_e": 0.64, "cell's_moment_μB": 1.0, "guest's_Hirshfeld_moment_μB": 0.44, "highest_filled_level": {"over_the_film's_valence_edge_eV": 1.91, "share_on_the_guest": 0.42}, "lowest_empty_level": {"over_the_film's_valence_edge_eV": 3.22, "share_on_the_guest": 0.4}, "atoms_within_3.6_Å_of_the_guest_xyz": "N -0.43 1.99 -0.78; O 2.03 1.06 0.06; O -1.31 -1.06 -1.96; O 1.17 -2.20 1.27; Al -1.89 2.06 0.54; Al 2.67 -0.12 -1.12; Al 1.09 -0.91 2.55; Al 0.29 -1.58 -2.62; O 0.31 0.65 3.09; N 1.69 -0.39 -2.66; Al -2.75 -0.04 -1.63; N -3.17 0.69 0.03; Al 1.31 2.97 -0.63; O 0.23 -3.06 -1.59; Al -1.55 -2.85 -1.31; Al 2.80 1.32 1.66; O -2.37 -0.96 2.44; O -2.78 -2.23 -0.12; Al -3.32 -0.95 0.97"}, "cell 2": {"from_its_crystal_eV": 2.24, "charge_correction_in_that_eV": 0.08, "film's_bonds_changed": {"broken": {"Al–O": 8, "Al–N": 1}, "made": {"Al–O": 9}}, "neighbours_Å": "O 2.12, N 2.29, Al 2.97, Al 3.09", "guest's_Bader_charge_e": 0.67, "cell's_moment_μB": 1.0, "guest's_Hirshfeld_moment_μB": 0.48, "highest_filled_level": {"over_the_film's_valence_edge_eV": 2.26, "share_on_the_guest": 0.44}, "lowest_empty_level": {"over_the_film's_valence_edge_eV": 3.67, "share_on_the_guest": 0.35}, "atoms_within_3.6_Å_of_the_guest_xyz": "O 0.90 -0.60 1.83; N 1.90 -1.11 -0.67; Al 2.45 -1.14 1.16; Al -2.06 -2.01 -0.74; N 1.36 1.55 -2.19; O -0.62 -2.30 -1.91; Al -0.12 2.55 -1.74; Al 2.41 0.06 -2.07; O -1.72 1.77 -2.02; O -0.01 2.59 1.89; Al 1.09 -2.78 -1.26; O -2.95 -0.56 -1.36; Al -3.00 1.18 -0.85; Al -0.12 -0.86 3.23; O 2.54 2.27 0.11; O 0.25 -3.56 0.28; O -2.38 -2.53 0.93"}}}, "+2": {"mean_from_its_crystal_eV": {"r²SCAN": 1.92, "r²SCAN+rVV10": 1.64, "PBEsol": 1.48}, "mean_from_the_free_atom_eV": {"r²SCAN": -1.21, "r²SCAN+rVV10": -1.74, "PBEsol": -2.08, "HSE06": -1.5, "DD-PBE0": -1.71}, "r²SCAN_lowest_sites": {"cell 1": {"from_its_crystal_eV": 2.17, "charge_correction_in_that_eV": 0.55, "film's_bonds_changed": {"broken": {"Al–N": 2, "Al–O": 5}, "made": {"Al–O": 4}}, "neighbours_Å": "N 2.07, O 2.11, O 2.22, Al 2.96", "guest's_Bader_charge_e": 1.29, "cell's_moment_μB": 0, "atoms_within_3.6_Å_of_the_guest_xyz": "N -0.18 1.92 0.75; O -1.31 -1.02 1.31; O -1.56 -0.36 -1.54; Al -0.53 -2.60 1.27; Al 2.42 -0.35 -1.67; O 1.15 -2.06 1.79; Al -0.42 -0.59 -2.89; O 1.13 0.19 -2.79; O 1.55 0.53 2.58; O 2.49 1.44 -1.14; Al 1.12 2.16 1.99; O -0.36 -3.20 -0.44; Al -1.57 2.15 2.04; Al -0.03 3.37 -0.38; O -2.91 1.26 1.26; Al -3.06 -0.55 1.56"}, "cell 2": {"from_its_crystal_eV": 1.66, "charge_correction_in_that_eV": 0.57, "film's_bonds_changed": {"broken": {"Al–O": 8, "Al–N": 1}, "made": {"Al–O": 9}}, "neighbours_Å": "O 2.14, N 2.18, N 2.65", "guest's_Bader_charge_e": 1.27, "cell's_moment_μB": 0, "lowest_empty_level": {"over_the_film's_valence_edge_eV": 2.9, "share_on_the_guest": 0.46}, "atoms_within_3.6_Å_of_the_guest_xyz": "O 0.71 -0.66 1.91; N 1.75 -1.19 -0.53; N 1.11 1.43 -1.94; Al 2.29 -1.24 1.32; O -0.82 -2.32 -1.66; Al 2.24 -0.06 -1.98; Al -0.35 2.55 -1.63; O 2.31 2.12 0.29; O -0.20 2.43 2.00; O -1.91 1.69 -1.87; Al 0.93 -2.88 -1.09; Al -2.35 -2.21 -0.63; O -3.11 -0.68 -1.17; Al -3.19 1.08 -0.69; Al -0.30 -0.94 3.32"}}}, "+3": {"mean_from_its_crystal_eV": {"r²SCAN": 3.03, "r²SCAN+rVV10": 2.74, "PBEsol": 2.53}, "mean_from_the_free_atom_eV": {"r²SCAN": -0.1, "r²SCAN+rVV10": -0.65, "PBEsol": -1.04, "HSE06": -0.59, "DD-PBE0": -0.87}, "r²SCAN_lowest_sites": {"cell 1": {"from_its_crystal_eV": 2.73, "charge_correction_in_that_eV": 1.06, "film's_bonds_changed": {"broken": {"Al–N": 4, "Al–O": 7}, "made": {"Al–O": 10, "Al–N": 1}}, "neighbours_Å": "N 2.07, O 2.13, O 2.19", "guest's_Bader_charge_e": 1.72, "cell's_moment_μB": 1.0, "guest's_Hirshfeld_moment_μB": 0.31, "highest_filled_level": {"over_the_film's_valence_edge_eV": 0.52, "share_on_the_guest": 0.3}, "lowest_empty_level": {"over_the_film's_valence_edge_eV": 1.3, "share_on_the_guest": 0.3}, "atoms_within_3.6_Å_of_the_guest_xyz": "N -0.62 -1.49 1.30; O -0.04 -0.85 -1.95; O 2.19 -0.19 -0.07; N 1.13 2.42 0.49; Al 2.22 1.51 -0.61; O -2.74 -0.36 0.04; N -1.82 2.19 -0.01; O 1.60 1.47 -2.26; Al -2.39 -1.96 0.73; Al -2.84 1.13 0.98; Al -0.48 3.29 0.44; Al -0.42 0.27 -3.35; Al -1.64 -0.90 2.83; Al 0.96 -2.30 -2.41; N -2.12 0.83 2.72; Al 0.35 -2.54 2.49"}, "cell 2": {"from_its_crystal_eV": 3.33, "charge_correction_in_that_eV": 1.58, "film's_bonds_changed": {"broken": {"Al–O": 7, "Al–N": 1}, "made": {"Al–O": 6}}, "neighbours_Å": "O 2.09, O 2.11, N 2.15, O 2.39, O 2.44", "guest's_Bader_charge_e": 1.88, "cell's_moment_μB": 1.0, "guest's_Hirshfeld_moment_μB": 0.35, "highest_filled_level": {"over_the_film's_valence_edge_eV": 0.56, "share_on_the_guest": 0.33}, "lowest_empty_level": {"over_the_film's_valence_edge_eV": 1.47, "share_on_the_guest": 0.31}, "atoms_within_3.6_Å_of_the_guest_xyz": "O -1.89 0.72 0.52; O 1.39 0.06 1.59; N 0.50 -2.08 0.21; O -0.22 2.37 0.28; O 1.50 1.29 -1.45; O -1.83 -0.80 -1.88; Al 0.18 2.37 -1.48; Al 1.27 -1.75 1.90; Al 1.72 -2.24 -1.21; O -0.38 -1.31 2.80; Al -3.14 -0.31 -0.19; Al 1.39 1.49 2.60; O 0.68 -1.92 -2.66; Al -1.94 2.59 0.94; O -0.97 1.84 -2.67; O 3.07 -1.04 -1.04; N -2.71 -2.02 0.47; Al -1.29 0.16 -3.30; Al -2.02 -2.55 -1.43; Al 2.95 0.50 -1.93; Al -2.01 -1.92 2.26"}}}, "+4": {"mean_from_its_crystal_eV": {"r²SCAN": 3.85, "r²SCAN+rVV10": 3.53, "PBEsol": 3.25}, "mean_from_the_free_atom_eV": {"r²SCAN": 0.72, "r²SCAN+rVV10": 0.14, "PBEsol": -0.32, "HSE06": -0.07, "DD-PBE0": -0.45}, "r²SCAN_lowest_sites": {"cell 1": {"from_its_crystal_eV": 3.52, "charge_correction_in_that_eV": 2.32, "film's_bonds_changed": {"broken": {"Al–N": 4, "Al–O": 8}, "made": {"Al–O": 10, "Al–N": 1}}, "neighbours_Å": "N 2.04, O 2.08, O 2.22, N 2.23, N 2.28", "guest's_Bader_charge_e": 2.25, "cell's_moment_μB": 0, "lowest_empty_level": {"over_the_film's_valence_edge_eV": 1.53, "share_on_the_guest": 0.23}, "atoms_within_3.6_Å_of_the_guest_xyz": "N -0.60 -1.53 1.21; O -0.08 -0.88 -1.88; O 2.16 -0.46 -0.18; N 1.07 1.91 0.41; N -1.56 1.66 -0.15; Al 2.32 1.23 -0.73; O -2.80 -0.58 -0.02; Al -0.43 3.02 0.35; Al -2.83 0.89 0.91; O 1.64 1.26 -2.35; Al -2.36 -2.16 0.65; Al -1.64 -1.08 2.77; Al 0.90 -2.36 -2.31; N -2.10 0.65 2.64; Al -0.40 0.10 -3.43; Al 1.92 2.06 2.04; Al -2.34 1.83 -1.84; N 1.01 1.00 3.20; Al -0.69 1.77 2.96; Al 0.37 -2.70 2.35"}, "cell 2": {"from_its_crystal_eV": 4.19, "charge_correction_in_that_eV": 3.02, "film's_bonds_changed": {"broken": {"Al–O": 7, "Al–N": 1}, "made": {"Al–O": 5}}, "neighbours_Å": "O 2.00, N 2.07, O 2.08, O 2.12, O 2.36, O 2.44", "guest's_Bader_charge_e": 2.45, "cell's_moment_μB": 0, "lowest_empty_level": {"over_the_film's_valence_edge_eV": 1.47, "share_on_the_guest": 0.23}, "atoms_within_3.6_Å_of_the_guest_xyz": "O -1.80 0.76 0.44; N 0.56 -1.98 0.17; O 1.42 0.13 1.51; O 1.27 0.95 -1.40; O -0.12 2.35 0.27; O -1.49 -0.71 -1.79; Al 0.24 2.40 -1.49; Al 1.35 -1.69 1.88; O -0.30 -1.25 2.77; Al 1.81 -2.23 -1.22; Al -3.12 -0.28 -0.12; N -2.62 -1.97 0.48; Al 1.45 1.54 2.58; Al -1.86 2.64 0.93; O 0.79 -1.91 -2.67; O -0.91 1.91 -2.68; Al -1.90 -2.48 -1.44; O 3.16 -1.04 -1.04; Al -1.17 0.24 -3.32; Al -1.94 -1.89 2.28; Al 2.95 0.49 -1.90"}}}}, "doubts": ["Some of these results are doubtful; see the notes after them."], "notes_on_the_results": {"doubts": ["At charge +1 in cell 1, the charge may only just stay at the guest, as it didn't in the search's first look, which can have been at another site.", "At charge +3, the cells' sites rank quite differently in PBEsol than in r²SCAN, so the mean there is probably too high, and its levels unsure."]}, "run_times": ["the guest's starting places, by geometry alone, 2 runs: 8 to 11 s each on 4 vCPUs (AMD EPYC 9755).", "relaxations with a learned potential, and not DFT, 20 runs (113 atoms): 3 to 12 s each on one shared H100.", "relaxations at each charge, in r²SCAN at the searches' cutoff, in our DFT code, 2 runs (113 atoms): 93 to 99 s each on one H100.", "relaxations at each charge, in r²SCAN at the searches' cutoff, in our DFT code, 7 runs (113 atoms): 82 to 939 s each on 4 vCPUs (AMD EPYC 9755).", "relaxations of the film with the guest taken out, in r²SCAN at the searches' cutoff, in our DFT code, 3 runs (112 atoms): 118 to 712 s each on 4 vCPUs (AMD EPYC 9755).", "single points in r²SCAN, with the search for lower states, in our DFT code, 3 runs (112 atoms): 90 to 287 s each on 8 vCPUs (AMD EPYC 9755).", "single points in r²SCAN, then r²SCAN+rVV10, then PBEsol, with the search for lower states, in our DFT code, 12 runs (112 to 113 atoms): 37 to 525 s each on 8 vCPUs (AMD EPYC, AMD EPYC 9755).", "single points in HSE06, then DD-PBE0, with the search for lower states, in our DFT code, 2 runs (112 atoms): 12 to 13 s each on one H200.", "single points in HSE06, then DD-PBE0, with the search for lower states, in our DFT code, 10 runs (113 atoms): 14 to 41 s each on one H100.", "the free atom in r²SCAN, in our DFT code (1 atoms): 185 s on 8 vCPUs (AMD EPYC).", "the free atom in r²SCAN+rVV10, in our DFT code (1 atoms): 380 s on 8 vCPUs (AMD EPYC).", "the free atom in PBEsol, in our DFT code (1 atoms): 100 s on 8 vCPUs (AMD EPYC).", "the free atom in HSE06, in our DFT code (1 atoms): 107 s on 8 vCPUs (AMD EPYC).", "the free atom in DD-PBE0, in our DFT code (1 atoms): 98 s on 8 vCPUs (AMD EPYC 9755).", "the guest's own crystal, relaxed in r²SCAN, in our DFT code (4 atoms): 27 s on 8 vCPUs (AMD EPYC).", "the guest's own crystal, relaxed in r²SCAN+rVV10, in our DFT code (4 atoms): 42 s on 8 vCPUs (AMD EPYC).", "the guest's own crystal, relaxed in PBEsol, in our DFT code (4 atoms): 17 s on 8 vCPUs (AMD EPYC)."]}